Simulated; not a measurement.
{"formula": "AsPoBr", "space_group": "P3m1", "property": "spin–orbit splittings at the band edges", "method": {"name": "r²SCAN with spin–orbit coupling", "program": "dft", "known_error": "In our tests on 11 semiconductors with no atom heavier than tellurium, r²SCAN's split-off energies were typically 5% under the measured ones (in Carrier and Wei, arXiv:cond-mat/0403409), while its gaps are usually too narrow, and its spin splittings have had only one test against measurement (Sakano et al., arXiv:1205.3005)."}, "notes": ["The bands, and so the gap, were made self-consistent with spin–orbit coupling, with no atom moved.", "The remaining notes are on the crystal's structure and ground state.", "Nearly all the compounds of Po from which the hull is built are copies of like elements' compounds, so a missing competing phase is likelier than usual.", "Without spin–orbit coupling, the gap in r²SCAN+rVV10 of a compound of Pb, Bi or Po can be far wider than the real one, as it is in PbTe and Bi₂Te₃.", "With spin–orbit coupling a gap in r²SCAN+rVV10 is usually too narrow, so it needn't be nearer the real one than the gap without."], "structure": {"cell": {"a": 4.038, "c": 6.196}, "sites": [["As", "1a", 0, 0, 0], ["Po", "1b", "1/3", "2/3", 0.2618], ["Br", "1c", "2/3", "1/3", 0.6943]], "relaxed_in": "r²SCAN+rVV10", "starting_structure": "a guess, made by putting other elements into another crystal's structure, with its cell estimated from like compounds, by learned potentials and a fit to DFT's volumes"}, "values": {"r²SCAN_gap_without_the_coupling_eV": 0.32, "r²SCAN_gap_with_the_coupling_eV": 0.0}, "ground_state": {"method": "r²SCAN+rVV10", "program": "dft", "energy_above_hull_meV_per_atom": 4, "magnetic_order": "none"}, "notes_on_the_results": {"notes": ["With the coupling any gap is under 0.05 eV in this functional, so there are no band edges to tell of.", "HSE06 with the coupling keeps a gap, of 0.11 eV."]}, "run_times": {"this_property": ["r²SCAN single point, 2 runs (3 atoms): 3 s (144 k-points) and 6 s (450 k-points) on 4 vCPUs (AMD EPYC).", "r²SCAN single point with band energies, 4 runs (3 atoms, 288 k-points): from 6 s (bands at 15 k-points) to 12 s (bands at 192 k-points) on 4 vCPUs (AMD EPYC), summing to 32 s.", "r²SCAN+SOC single point with band energies (3 atoms, 240 k-points, with a search for the band edges over many further k-points): 63 s on 4 vCPUs (AMD EPYC).", "Together these used 6.9 vCPU-minutes."]}}